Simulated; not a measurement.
{"formula": "Ca5Pd", "space_group": "Pnma", "property": "relaxed structure and formation energy", "method": {"name": "r²SCAN", "program": "dft", "known_error": "On alloys and other crystals with few anions or none in our tests, it missed measured formation enthalpies by 0.05 eV per atom and volumes by 1.5% on average. Its competing phases and elements may have used any of our builds. Put on one zero, their energies agreed within 0.13 meV per atom in nine of ten, but about one magnetic run in fifty ended in another state."}, "notes": ["A learned potential took the relaxation's first steps, and DFT finished it. No distortion of lower symmetry was looked for, except any that an order of spins or orbitals brings, so the crystal may be unstable against one.", "The hull is built from a list of measured and predicted phases of these elements, in the same method. Most of those were relaxed by a learned potential and then loosely by DFT, which in a few left the potential's cell as it was.", "In our tests the cohesive energies of 22 transition metals missed by 0.4 eV per atom on average, and a compound carries its elements' errors in proportion.", "The states at the Fermi level are averaged over about 0.1 eV.", "A label such as Ca1 counts that element's sites, in the structure's order.", "The formation energy is relative to fcc Ca and fcc Pd (ferromagnetic in r²SCAN, unlike the real metal; the moments lower that metal by about 10 meV per Pd atom)."], "values": {"formation_energy_eV_per_atom": -0.283, "energy_above_hull_meV_per_atom": 0, "cohesive_energy_eV_per_atom": 2.7, "band_gap_eV": 0.0, "states_at_fermi_level_per_eV_per_atom": 0.74, "unenhanced_sommerfeld_coefficient_mJ_per_K2_per_mol_of_atoms": 1.74, "density_g_per_cm3": 2.38, "volume_Å3_per_atom": 35.62, "magnetic_order": "none", "dimensions_of_bonding": 3, "is_polar": false, "nearest_neighbours_Å": {"Ca–Pd": 2.9}, "neighbours": {"Ca1": "2 Pd at 2.90 and 2.93 Å (143° apart) and 6 Ca (2 at 3.76, 2 at 3.79 and 2 at 3.85 Å)", "Ca2": "2 Pd at 3.00 and 3.04 Å (104° apart) and 11 Ca at 3.49 to 4.07 Å", "Ca3": "1 Pd at 3.40 Å and 12 Ca at 3.72 to 4.08 Å", "Pd": "8 Ca (6 at 2.90 to 3.04 and 2 at 3.40 Å)"}, "lowest_mixture_of_other_formulas": [{"formula": "Ca3Pd", "space_group": "Pnma", "share_of_atoms": 0.667, "formation_energy_eV_per_atom": -0.424, "structure_is_from": "the Materials Project"}, {"formula": "Ca", "share_of_atoms": 0.333}], "energy_above_that_mixture_meV_per_atom": -1}, "structure": {"cell": {"a": 7.673, "b": 16.352, "c": 6.813}, "sites": [["Ca", "4c", 0.0941, 0.25, 0.1548], ["Ca", "8d", 0.0377, 0.6433, 0.3261], ["Ca", "8d", 0.1886, 0.5601, 0.8465], ["Pd", "4c", 0.2589, 0.25, 0.5423]], "relaxed_in": "r²SCAN", "before_relaxation": {"source": "a guess, made by putting other elements into another crystal's structure, and relaxing or resizing it with learned potentials", "space_group": "Pnma", "cell": {"a": 7.648, "b": 16.334, "c": 6.836}, "sites": [["Ca", "4c", 0.0953, 0.25, 0.1539], ["Ca", "8d", 0.0393, 0.6437, 0.3255], ["Ca", "8d", 0.189, 0.5603, 0.8466], ["Pd", "4c", 0.257, 0.25, 0.5414]]}}, "notes_on_the_results": {"notes": ["Learned potentials relaxed some other structures of this formula and put them higher, and DFT didn't calculate them, so one may still be lower. The nearest is in space group Pmma, and is estimated to lie about 35 meV per atom higher.", "The relaxed crystal is itself among the listed phases, one built by analogy with a form of Ca₅Ni.", "No moments survive from a start with parallel spins."]}, "run_times": {"relaxation_and_ground_state": ["The learned potential PET-MAD, first guess at the structure, which DFT may not use (24 atoms): 15 s on 4 vCPUs (AMD EPYC).", "r²SCAN single point (24 atoms, 12 k-points, spin-polarised): 2.1 min on 4 vCPUs (Intel Xeon).", "r²SCAN single point, 2 runs (24 atoms, 48 k-points, light settings): 10 s and 53 s (spin-polarised) on 16 vCPUs.", "r²SCAN relaxation, 2 runs (24 atoms): 34 s (48 k-points, 5 steps) and 40 s (120 k-points, 3 steps) on 16 vCPUs.", "r²SCAN single point with band energies (24 atoms, 60 k-points, bands at 86 k-points): 43 s on 16 vCPUs (AMD EPYC).", "Together these used 58 vCPU-minutes."]}}